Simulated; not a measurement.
{"formula": "CoSc7Cl12", "space_group": "R-3", "property": "Bader charges", "method": {"name": "r²SCAN, with Bader's analysis of the density", "program": "our DFT code", "known_error": "In our tests on over 100 crystals, our DFT code's and VASP's mean charges of an element differed by 0.01 e in the median, and by about 0.3 e at most, in perchlorates, where our DFT code's match a calculation with all the electrons."}, "notes": ["Sites are numbered by element in the order of the structure's list, and are given only where an element's atoms differ by 0.05 e or more.", "A Bader charge is not an oxidation state: in a salt it's usually smaller, and in an alloy it also counts how the atoms share the space.", "Our own script averages the atoms' charges, and gives any maximum of the density on a bond between two like atoms of a non-metal or metalloid to those atoms."], "caution": "The crystal's structure or ground state is in some doubt; see the notes after the results.", "values": {"mean_charges_e": {"Co": -2.65, "Sc": 1.68, "Cl": -0.76}, "charges_of_unlike_sites_e": {"Sc1": 1.95, "Sc2": 1.64}, "mean_basin_volumes_Å3": {"Co": 26.4, "Sc": 11.1, "Cl": 30.0}}, "structure": {"cell": {"a": 13.233, "c": 9.245}, "sites": [["Co", "3a", 0, 0, 0], ["Sc", "3b", 0, 0, 0.5], ["Sc", "18f", 0.0433, 0.1657, 0.8555], ["Cl", "18f", 0.0215, 0.5857, 0.6557], ["Cl", "18f", 0.047, 0.17, 0.338]], "relaxed_in": "r²SCAN", "starting_structure": "a calculated one from the Materials Project"}, "ground_state": {"method": "r²SCAN", "program": "our DFT code", "energy_above_hull_meV_per_atom": 0, "magnetic_order": "none"}, "notes_on_the_results": {"notes": ["The remaining notes are on the crystal's structure and ground state.", "In r²SCAN, a gap as narrow as this crystal's is often half the real one, or less."]}, "run_times": {"this_property": ["Our DFT code, r²SCAN single point with Bader charges (20 atoms, 100 k-points): 13 s on 16 vCPUs (AMD EPYC)."]}}